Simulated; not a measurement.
{"formula": "Mg2Si", "space_group": "Fm-3m", "property": "sound speeds, the Debye temperature, and rough estimates of the thermal conductivity", "method": {"name": "Christoffel's equation for sound, starting from the crystal as relaxed in rev-vdW-DF2", "program": "VASP 6.6.1", "run_in": "rev-vdW-DF2", "by_quantity": ["Debye temperature, longitudinal speed of sound, transverse speed of sound: rev-vdW-DF2, from the elastic constants"], "in_general": "The elastic constants, from strained cells in the ground state's own method, give the speeds and the Debye temperature. Cahill's model gives the conductivity of a glass, and Slack's formula a rough one for the crystal, with no scattering calculated and the anharmonicity guessed from Poisson's ratio. In our test on 51 measured crystals, with r²SCAN's elastic constants, Slack's was typically off by a factor of 2.6, either way. The ground state's own program gives the stresses. Our own scripts fit the elastic constants to them, and apply the published formulas."}, "structure": {"cell": {"a": 6.344}, "sites": [["Mg", "8c", 0.25, 0.25, 0.25], ["Si", "4a", 0, 0, 0]], "relaxed_in": "rev-vdW-DF2", "starting_structure": "a measured one from the Crystallography Open Database"}, "values": {"longitudinal_sound_speed_of_a_polycrystal_in_km/s": 7.61, "shear_sound_speed_of_a_polycrystal_in_km/s": 4.79, "Debye_mean_of_the_sound_speeds_in_km/s": 5.28, "highest_sound_speed_in_any_direction_in_km/s": 7.64, "lowest_sound_speed_in_any_direction_in_km/s": 4.77, "acoustic_impedance_of_a_polycrystal_in_MRayl": 15.2, "Debye_temperature_from_the_elastic_constants_in_K": 567, "least_lattice_thermal_conductivity_at_300_K_by_Cahill's_model_in_W/(m_K)": 1.03, "lattice_thermal_conductivity_at_300_K_by_Slack's_formula_in_W/(m_K)": 49.2}, "notes_on_the_results": {"notes": ["Sound, from the elastic constants by VASP's rev-vdW-DF2: in a polycrystal 7.61 km/s lengthwise and 4.79 in shear, from a bulk modulus of 54.6 GPa, a shear modulus of 45.9 GPa and a density of 2.00 g/cm³. Its acoustic impedance is 15.2 MRayl.", "The three waves' speeds in km/s are 7.64, 4.77 and 4.77 along a. Over all directions they range from 4.77 to 7.64.", "Debye temperature: 567 K, from a mean speed of 5.28 km/s, which is over the single crystal's directions and weights the slowest waves most.", "Cahill's model gives 1.03 W/(m K) at 300 K for the conductivity that its lattice would have as a glass, which is roughly the least that it could have.", "Slack's formula gives 49 W/(m K) at 300 K, for 3 atoms in the primitive cell and a Grüneisen parameter of 1.18, which is only guessed from Poisson's ratio, 0.17. No scattering of phonons was calculated."]}, "run_times": {"this_calculation": ["The learned potential PET-OMat, finite-difference Hessian to precondition DFT's relaxation, 2 runs (3 atoms): 7 to 8 s each on 4 vCPUs (AMD EPYC).", "VASP, rev-vdW-DF2 relaxation in a fixed cell for the elastic constants, 2 runs (3 atoms, 17×17×17 k-mesh, 2 steps): 1.9 to 3.1 min each on 16 vCPUs (AMD EPYC).", "Together these used 82 vCPU-minutes."]}}